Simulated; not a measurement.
{"formula": "Y4Cu3Ag", "space_group": "Pmmm", "property": "orbital make-up of the electronic states", "method": {"name": "r²SCAN, with Löwdin's projections of the states", "program": "our DFT code", "known_error": "In our tests on 61 crystals, our DFT code and VASP agreed within 0.05 eV on a centre and 1 point on a share nine times in ten, but another choice of orbitals often changes a share by 10 to 60% of itself, and typically moves a centre by 0.1 eV, or by 0.3 for an early metal's d and 0.7 for a metal's p."}, "notes": ["Our DFT code projects the states on free atoms' orbitals, made orthogonal by Löwdin's method, and our own script averages over energy, so counts and shares are approximate.", "A shell's centre is the mean energy of the middle 80% of its filled states, over all its element's atoms, and its marks are the means around their 10% and 90% points. Its count includes its share of the bonds, so a formally empty shell has one too.", "Energies are from the Fermi level, and states are counted down to −12 eV, or −17 for Y 4d. A shell may have gaps between its marks, so its centre is a mean and needn't be a level. Weight in a distant band can pull a mark far out, and the centre too.", "Densities of states are of both spins, and are converged to about 5%, except beside narrow peaks and in dips. Those at the Fermi level are averaged over about 0.1 eV, so beside a steep edge they take in its tail.", "The rest of the states lies in shells that aren't named, such as most elements' outer s, or in no orbital, as between the atoms. Most metals' empty p shells aren't projected on, so their neighbours' counts and shares take in part of that weight.", "The d shell of Y is wide enough to take in part of the neighbours' states, so its weight in the filled states and at the Fermi level can be too high."], "structure": {"cell": {"a": 3.507, "b": 4.967, "c": 9.903}, "sites": [["Y", "1a", 0, 0, 0], ["Y", "1c", 0, 0, 0.5], ["Y", "2r", 0, 0.5, 0.2409], ["Cu", "1f", 0.5, 0.5, 0], ["Cu", "2s", 0.5, 0, 0.2494], ["Ag", "1h", 0.5, 0.5, 0.5]], "relaxed_in": "r²SCAN", "starting_structure": "a calculated one from the Alexandria database"}, "values": {"filled_shells": {"Y 4d": {"electrons_per_atom": 2.2, "centre_eV": -1.91, "lower_mark_eV": -4.3, "upper_mark_eV": -0.3}, "Cu 3d": {"electrons_per_atom": 9.7, "centre_eV": -3.08, "lower_mark_eV": -3.5, "upper_mark_eV": -2.6}, "Ag 4d": {"electrons_per_atom": 9.7, "centre_eV": -5.43, "lower_mark_eV": -5.7, "upper_mark_eV": -4.9}}, "states_at_the_fermi_level_per_eV_per_atom": 0.54, "mean_states_per_eV_per_atom_in_ranges_from_the_fermi_level": {"−1.5 to 0 eV": 0.59, "−0.3 to 0 eV": 0.6, "0 to 0.3 eV": 0.54, "0 to 1.5 eV": 0.72}, "shares_at_the_fermi_level_percent": {"Y 4d": 66, "Cu 3d": 6, "Ag 4d": 1, "the rest": 26}, "states_at_the_fermi_level_per_eV_per_atom_of_its_element": {"Y 4d": 0.72, "Cu 3d": 0.091, "Ag 4d": 0.053}}, "ground_state": {"method": "r²SCAN", "program": "our DFT code", "energy_above_hull_meV_per_atom": 25, "magnetic_order": "none"}, "notes_on_the_results": {"notes": ["Within 1.5 eV of the Fermi level the density of states, per eV and atom and averaged over about 0.1 eV, is highest (1.87) at +0.70 eV. It stays above half of that from +0.53 to +0.88 eV. Within 1.5 eV of the Fermi level it is lowest (0.082) at +1.20 eV."]}, "run_times": {"this_property": ["Our DFT code, r²SCAN single point with density of states (8 atoms, 280 k-points, 1,729-point k-mesh for the density of states): 20 s on 16 vCPUs (AMD EPYC)."]}}